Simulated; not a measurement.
{"formula": "Cs2NaRuF6", "space_group": "Fm-3m", "property": "magnetic ground state among collinear orders", "method": {"name": "r²SCAN", "program": "dft", "known_error": "On insulators without a U in our tests, it told rightly whether a magnet has a net moment or is an antiferromagnet in 124 of 135, missed measured ordered moments by 0.4 μB on average, and gave an order to 9 of 22 that really have none. Its competing phases and elements may have used any of our builds. Put on one zero, their energies agreed within 0.13 meV per atom in nine of ten, but about one magnetic run in fifty ended in another state."}, "notes": ["The moments are spins alone, and a site's is that within a sphere whose radius is about 0.4 of its atom's shortest bond. That holds only a third to three quarters of a 4d or 5d ion's spin."], "caution": "Some of these results are doubtful; see the notes after them.", "values": {"magnetic_order": "antiferromagnetic", "kind_of_order_is_decided_in_this_method": false, "net_moment_μB_per_formula_unit": 0.0, "site_moments_μB": {"Ru": [0.64, -0.64], "F": 0.0}, "list_of_orders_from_another_structure_or_filling": [{"order": "the ground state's order (spins opposed in all of the Ru–Ru pairs at 6.16 Å and half at 6.20 Å)", "energy_meV_per_magnetic_atom": -0.4}, {"order": "spins opposed in half of the Ru–Ru pairs at 6.16 Å and half at 6.20 Å", "energy_meV_per_magnetic_atom": -0.2}, {"order": "spins opposed in none of the Ru–Ru pairs at 6.16 Å and all at 6.20 Å", "energy_meV_per_magnetic_atom": 0.0}, {"order": "parallel spins", "energy_meV_per_magnetic_atom": 0}]}, "structure": {"cell": {"a": 8.752}, "sites": [["Cs", "8c", 0.25, 0.25, 0.25], ["Na", "4a", 0, 0, 0], ["Ru", "4b", 0.5, 0.5, 0.5], ["F", "24e", 0.2693, 0, 0]], "relaxed_in": "r²SCAN", "starting_structure": "a calculated one from the Materials Project"}, "ground_state": {"method": "r²SCAN", "program": "dft", "energy_above_hull_meV_per_atom": 0}, "notes_on_the_results": {"notes": ["By their coarse meshes of k-points, the list's energies can be several meV off.", "The runs in the list of orders had another structure, spin state or filling of the orbitals than the ground state, so their energies don't measure the coupling of its spins.", "The lowest orders that were compared lie within 1 meV per magnetic atom of each other, so in this method the crystal would order only below about 10 K, if at all, unless other pairs of spins couple more strongly.", "The magnetic order is undecided, since the lowest states are too close to rank with confidence. One of them has a net moment of 1.0 μB per formula unit, and the values are for another. Spins are opposed in 2/3 of the Ru–Ru pairs at 6.19 Å and in none at 8.75 Å. The spins form alternating (100) layers, 4.4 Å apart. With its spins parallel, the net moment is 1.00 μB per formula unit, which counts the spin outside the spheres too.", "This is the lowest state found from 13 collinear starts. The list's distances and energies, per Ru, are from rougher runs with fewer k-points, on one structure close to the final one. With the two compared states relaxed and with the full k-points, this state lies 0.4 meV per Ru below parallel spins. The gap depends on the order: in r²SCAN and on the same k-points, another state, with a net moment of 1.0 μB per formula unit, has a gap that is 0.07 eV narrower.", "Parallel spins gain 258 meV per Ru on leaving the crystal's symmetry, under which the electrons share a degenerate level's orbitals equally. That comes from filling some of those orbitals rather than others, together with the distortion, and mostly from the filling if the atoms hardly move. The comparison of the orders allows for it.", "A distortion to a lower symmetry strains the crystal by up to 0.9% and shifts atoms by up to 0.03 Å, which is averaged out in the structure that is given. Before that averaging, Ru has 6 F (4 at 2.00 and 2 at 2.07 Å).", "Without a U, the gap in r²SCAN of a compound with moments on an open d shell can be several times too narrow.", "The ground state leaves out spin–orbit coupling, which is strong on Ru, and can change or remove the moments, and with them the order and any gap."]}}